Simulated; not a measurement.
{"formula": "Sc4ZrAl2", "space_group": "R-3m", "property": "orbital make-up of the electronic states", "method": {"name": "r²SCAN, with Löwdin's projections of the states", "program": "our DFT code", "known_error": "In our tests on 61 crystals, our DFT code and VASP agreed within 0.05 eV on a centre and 1 point on a share nine times in ten, but another choice of orbitals often changes a share by 10 to 60% of itself, and typically moves a centre by 0.1 eV, or by 0.3 for an early metal's d and 0.7 for a metal's p."}, "notes": ["Our DFT code projects the states on free atoms' orbitals, made orthogonal by Löwdin's method, and our own script averages over energy, so counts and shares are approximate.", "A shell's centre is the mean energy of the middle 80% of its filled states, over all its element's atoms, and its marks are the means around their 10% and 90% points. Its count includes its share of the bonds, so a formally empty shell has one too.", "Energies are from the Fermi level, and states are counted down to −17 eV. A shell may have gaps between its marks, so its centre is a mean and needn't be a level. Weight in a distant band can pull a mark far out, and the centre too.", "Densities of states are of both spins, and are converged to about 5%, except beside narrow peaks and in dips. Those at the Fermi level are averaged over about 0.1 eV, so beside a steep edge they take in its tail.", "The rest of the states lies in shells that aren't named, such as most elements' outer s, or in no orbital, as between the atoms. Most metals' empty p shells aren't projected on, so their neighbours' counts and shares take in part of that weight.", "The d shell of Sc is wide enough to take in part of the neighbours' states, so its weight in the filled states and at the Fermi level can be too high."], "caution": "The crystal's structure or ground state is in some doubt; see the notes after the results.", "structure": {"cell": {"a": 4.88, "c": 22.071}, "sites": [["Sc", "6c", 0, 0, 0.1353], ["Sc", "6c", 0, 0, 0.4085], ["Zr", "3a", 0, 0, 0], ["Al", "6c", 0, 0, 0.2709]], "relaxed_in": "r²SCAN", "starting_structure": "a calculated one from the Alexandria database"}, "values": {"filled_shells": {"Sc 3d": {"electrons_per_atom": 1.8, "centre_eV": -1.18, "lower_mark_eV": -3.3, "upper_mark_eV": -0.2}, "Zr 4d": {"electrons_per_atom": 3.2, "centre_eV": -1.35, "lower_mark_eV": -3.7, "upper_mark_eV": -0.3}, "Al 3p": {"electrons_per_atom": 2.7, "centre_eV": -1.97, "lower_mark_eV": -3.6, "upper_mark_eV": -0.7}}, "states_at_the_fermi_level_per_eV_per_atom": 0.89, "mean_states_per_eV_per_atom_in_ranges_from_the_fermi_level": {"−1.5 to 0 eV": 0.94, "−0.3 to 0 eV": 0.75, "0 to 0.3 eV": 1.11, "0 to 1.5 eV": 0.99}, "shares_at_the_fermi_level_percent": {"Sc 3d": 70, "Zr 4d": 16, "Al 3p": 7, "the rest": 7}, "states_at_the_fermi_level_per_eV_per_atom_of_its_element": {"Sc 3d": 1.09, "Zr 4d": 1.0, "Al 3p": 0.21}}, "ground_state": {"method": "r²SCAN", "program": "our DFT code", "energy_above_hull_meV_per_atom": 79, "magnetic_order": "antiferromagnetic", "kind_of_order_is_decided_in_this_method": false}, "notes_on_the_results": {"notes": ["Within 1.5 eV of the Fermi level the density of states, per eV and atom and averaged over about 0.1 eV, is highest (1.46) at +0.60 eV. It stays above half of that from −0.13 to +0.88 eV. Within 1.5 eV of the Fermi level it is lowest (0.49) at +1.00 eV.", "The remaining notes are on the crystal's structure and ground state.", "The magnetic order is undecided, since the lowest states are too close to rank with confidence. Only some starts reach its moments, and DFT often gives such a metal moments that the real one lacks, so this one's may not be real."]}, "run_times": {"this_property": ["Our DFT code, r²SCAN single point with density of states (14 atoms, 9×9×9 k-mesh, 16×16×16 k-mesh for the density of states, spin-polarised): 97 s on 16 vCPUs (AMD EPYC)."]}}